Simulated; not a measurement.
{"formula": "Rb5O2F", "space_group": "Cmcm", "property": "Bader charges", "method": {"name": "r²SCAN+rVV10, with Bader's analysis of the density", "program": "our DFT code", "known_error": "In our tests on over 100 crystals, our DFT code's and VASP's mean charges of an element differed by 0.01 e in the median, and by about 0.3 e at most, in perchlorates, where our DFT code's match a calculation with all the electrons."}, "notes": ["A Bader charge is not an oxidation state: in a salt it's usually smaller, and in an alloy it also counts how the atoms share the space.", "Our own script averages the atoms' charges, and gives any maximum of the density on a bond between two like atoms of a non-metal or metalloid to those atoms."], "caution": "The crystal's structure or ground state is in some doubt; see the notes after the results.", "values": {"mean_charges_e": {"Rb": 0.77, "O": -1.49, "F": -0.89}, "mean_basin_volumes_Å3": {"Rb": 29.5, "O": 23.8, "F": 19.1}}, "structure": {"cell": {"a": 5.277, "b": 13.943, "c": 13.545}, "sites": [["Rb", "4c", 0, 0.221, 0.25], ["Rb", "8f", 0, 0.0493, 0.613], ["Rb", "8f", 0, 0.3004, 0.5675], ["O", "8f", 0, 0.1366, 0.0638], ["F", "4c", 0, 0.8006, 0.25]], "relaxed_in": "r²SCAN+rVV10", "starting_structure": "a calculated one from the Alexandria database"}, "ground_state": {"method": "r²SCAN+rVV10", "program": "our DFT code", "energy_above_hull_meV_per_atom": 82, "magnetic_order": "none"}, "notes_on_the_results": {"notes": ["The basins leave out 14% of the cell, where the density is under 0.001 electrons per bohr³.", "The remaining notes are on the crystal's structure and ground state.", "In r²SCAN+rVV10, a gap as narrow as this crystal's is often half the real one, or less."]}, "run_times": {"this_property": ["Our DFT code, r²SCAN+rVV10 single point with Bader charges (16 atoms, 80 k-points): 17 s on 16 vCPUs (Intel Xeon)."]}}